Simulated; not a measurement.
{"material": "amorphous Hf₅₃Sc₂₇Si₁₁Zr₉ oxide", "family": "amorphous high-κ oxides", "design": {"base": "Hf", "second": "Si", "second_percent": 11, "third": "Zr", "third_percent": 9, "fourth": "Sc", "fourth_percent": 27, "nitrogen": 0}, "nominal_atomic_percent": {"Hf": 18.5, "O": 65.1, "Sc": 9.42, "Si": 3.84, "Zr": 3.14}, "method": "One cell of this glass, which learned potentials quenched from the melt and DFT then relaxed. One cell's values scatter about the glass's. Springs kept the hot anions from pairing. So fast a quench leaves more disorder than a real glass has, and the composition may really crystallise or unmix. VASP then calculated the cells in r²SCAN+rVV10 at one k-point, without spin. A cell counts as relaxed if no force is over 0.15 eV/Å. A learned potential proposes how the ions follow a strain or a field, and directions in which it slides are pinned. That can leave one cell's modulus a fifth too high. The moduli are Voigt's averages, an upper bound. Neighbours are counted within 1.32 times the cation's usual distance to its three nearest anions, and their means are over the cations. The mean bond length averages each kind of bond's median. The formation energy is from the elements' crystals and molecules, whose runs had their own cutoff and k-meshes, with no correction. The electrons' responses are plain r²SCAN's. The spectrum is of independent electrons on a finer mesh, with the empty bands raised by HSE06's shift. Tauc's line is fitted where α is 30,000 to 200,000 per cm, and no gap is given where it ends well below the cells' lowest transitions. The index is at 633 nm, from ε∞ in a finite field, with that spectrum's dispersion.", "check_against_measurements": {"summary": "Against measurements on dense films and bulk glasses of oxides and oxynitrides, this method's mean error, and its root-mean-square error in a change, were: density 1% low and 5% (45 cases); Young's modulus 18% low and 21% (29 cases); index 1% high and 3% (34 cases); dielectric constant κ 3% low and 37% (76 cases); Tauc gap 13% low and 23% (31 cases, and 1 with no value). Over amorphous materials of all sorts, they were 1% high and 2% for 50 bond lengths, and 1% high and 13% for 53 coordination numbers. No formation energy or thermal conductivity was compared.", "properties": {"density": {"bar": "met", "least_change_taken_as_resolved": "12%"}, "Young's modulus": {"bar": "missed, with an error in a change of 21% (23% among films), against a bar of 11% and 64% for predicting no change", "least_change_taken_as_resolved": "26%"}, "refractive index": {"bar": "missed, with an error in a change of 4.1% among films, against a bar of 3.5% and 19% for predicting no change", "least_change_taken_as_resolved": "7%"}, "dielectric constant κ": {"bar": "missed, with an error in a change of 37% (45% among films), against a bar of 15% and 90% for predicting no change", "least_change_taken_as_resolved": "57%"}, "Tauc gap": {"bar": "missed, with an error in a change of 23%, against a bar of 9% and 39% for predicting no change", "least_change_taken_as_resolved": "26%"}, "mean bond length": {"bar": "missed, with an error in a change of 2.7% among films, against a bar of 2% and 22% for predicting no change", "least_change_taken_as_resolved": "4%"}, "mean coordination number": {"bar": "missed, with an error in a change of 13% (15% among films), against a bar of 10% and 69% for predicting no change", "least_change_taken_as_resolved": "17%"}}}, "atoms_in_the_cell": {"Hf": 19, "O": 67, "Sc": 10, "Si": 4, "Zr": 3}, "density_g_per_cm3": 6.583, "mean_coordination": 5.639, "mean_bond_length_angstrom": 2.046, "formation_energy_ev_per_atom": -3.607, "static_dielectric_constant": 14.799, "refractive_index": 1.994, "tauc_gap_ev": 5.573, "electronic_dielectric_constant": 3.862, "hse06_gap_between_levels_at_gamma_ev": 5.2, "failures": ["It gave no elastic constants. They came out unstable, which this method's noise can cause."], "structure_from_the_learned_potential": {"cubic_cell_side_angstrom": 11.03, "positions_angstrom": {"Hf": [[3.191, 5.06, 0.768], [4.749, 1.842, 6.556], [1.935, 5.432, 3.616], [10.645, 3.933, 1.36], [4.405, 10.087, 4.318], [7.307, 8.907, 8.488], [5.289, 4.459, 3.723], [9.871, 9.801, 10.958], [6.159, 6.583, 10.428], [8.546, 2.245, 7.117], [6.911, 7.061, 5.218], [1.745, 8.487, 1.668], [9.211, 6.159, 7.761], [0.561, 3.061, 8.644], [7.481, 10.181, 2.149], [4.587, 7.513, 2.703], [8.199, 5.5, 2.486], [1.454, 7.621, 9.168], [10.449, 3.955, 4.85]], "O": [[3.61, 0.576, 11.023], [5.866, 0.199, 5.526], [3.722, 8.683, 1.085], [3.708, 3.856, 10.324], [3.038, 6.938, 7.698], [10.647, 9.496, 5.134], [0.612, 1.042, 4.431], [10.982, 5.66, 3.721], [8.385, 4.261, 7.901], [3.654, 3.931, 2.566], [1.552, 4.624, 8.094], [2.686, 1.673, 5.88], [5.739, 9.255, 2.857], [9.9, 5.847, 1.376], [6.355, 1.939, 10.909], [7.087, 9.094, 6.468], [9.808, 1.918, 8.647], [1.908, 1.967, 9.532], [1.544, 6.857, 5.142], [6.29, 5.064, 5.419], [5.169, 7.981, 4.968], [0.263, 8.358, 3.018], [8.611, 6.875, 4.044], [10.187, 5.464, 6.13], [10.729, 3.727, 10.334], [7.96, 7.102, 9.388], [4.735, 2.825, 4.734], [5.683, 8.371, 9.627], [4.34, 3.601, 7.525], [9.195, 9.466, 9.016], [7.206, 1.135, 2.24], [0.222, 2.704, 6.509], [6.626, 10.826, 9.017], [3.876, 5.929, 4.25], [1.4, 10.456, 1.883], [9.539, 7.869, 6.684], [3.365, 9.656, 6.081], [1.426, 3.611, 4.293], [2.693, 9.265, 9.496], [0.376, 8.329, 0.024], [4.884, 6.229, 0.963], [6.63, 3.76, 2.238], [8.839, 2.925, 5.368], [5.518, 5.435, 9.007], [8.429, 8.612, 0.771], [9.582, 10.53, 1.98], [7.907, 10.125, 4.162], [8.601, 2.987, 0.735], [10.596, 6.621, 9.189], [4.025, 0.724, 8.082], [0.23, 2.004, 1.264], [7.24, 6.585, 7.123], [8.425, 0.33, 10.846], [6.154, 10.381, 0.497], [0.082, 0.182, 10.392], [7.592, 5.93, 0.609], [2.565, 6.235, 10.235], [3.602, 0.525, 3.389], [6.316, 6.288, 3.182], [9.369, 3.903, 3.036], [0.936, 8.818, 7.673], [3.108, 8.671, 3.594], [1.428, 4.575, 1.609], [6.572, 2.42, 7.24], [8.506, 0.211, 6.536], [2.613, 6.666, 2.094], [0.792, 0.276, 7.064]], "Sc": [[2.478, 10.306, 7.729], [2.969, 2.29, 3.839], [9.343, 6.922, 10.906], [3.252, 7.609, 5.758], [9.817, 1.802, 10.649], [1.612, 0.845, 0.399], [3.931, 1.952, 9.698], [6.431, 4.564, 7.392], [10.304, 9.762, 7.11], [4.335, 9.724, 10.631]], "Si": [[7.189, 2.474, 1.347], [1.073, 1.413, 5.944], [7.357, 10.5, 5.627], [6.84, 0.391, 10.495]], "Zr": [[10.585, 7.36, 4.885], [10.977, 10.417, 3.373], [3.389, 5.122, 8.555]]}}, "structure_relaxed_by_dft": {"cubic_cell_side_angstrom": 11.015, "positions_angstrom": {"Hf": [[3.19, 5.061, 0.772], [4.738, 1.83, 6.541], [1.935, 5.426, 3.611], [10.635, 3.921, 1.372], [4.393, 10.072, 4.308], [7.29, 8.866, 8.465], [5.289, 4.465, 3.732], [9.856, 9.777, 10.941], [6.168, 6.566, 10.425], [8.52, 2.241, 7.122], [6.91, 7.082, 5.21], [1.753, 8.479, 1.682], [9.192, 6.162, 7.743], [0.548, 3.078, 8.628], [7.467, 10.152, 2.13], [4.584, 7.5, 2.701], [8.196, 5.488, 2.487], [1.447, 7.613, 9.163], [10.443, 3.947, 4.85]], "O": [[3.617, 0.587, 10.987], [5.853, 0.201, 5.502], [3.717, 8.667, 1.071], [3.697, 3.85, 10.318], [3.05, 6.943, 7.699], [10.629, 9.487, 5.134], [0.584, 1.05, 4.424], [10.971, 5.642, 3.708], [8.374, 4.259, 7.885], [3.655, 3.942, 2.571], [1.542, 4.643, 8.081], [2.688, 1.655, 5.854], [5.723, 9.242, 2.848], [9.901, 5.836, 1.382], [6.361, 1.949, 10.902], [7.06, 9.081, 6.443], [9.801, 1.916, 8.637], [1.889, 1.969, 9.506], [1.541, 6.85, 5.14], [6.284, 5.085, 5.422], [5.155, 7.98, 4.952], [0.257, 8.342, 3.018], [8.61, 6.862, 4.045], [10.183, 5.46, 6.127], [10.712, 3.73, 10.325], [7.952, 7.078, 9.378], [4.722, 2.836, 4.738], [5.68, 8.351, 9.629], [4.311, 3.564, 7.544], [9.17, 9.435, 9.006], [7.197, 1.125, 2.247], [0.241, 2.712, 6.503], [6.62, 10.803, 8.994], [3.877, 5.932, 4.245], [1.386, 10.44, 1.886], [9.501, 7.869, 6.674], [3.363, 9.642, 6.071], [1.433, 3.604, 4.297], [2.667, 9.265, 9.5], [0.376, 8.308, 0.021], [4.885, 6.222, 0.973], [6.627, 3.759, 2.242], [8.832, 2.919, 5.374], [5.506, 5.429, 9.004], [8.391, 8.592, 0.762], [9.561, 10.509, 1.954], [7.9, 10.094, 4.147], [8.607, 2.976, 0.753], [10.582, 6.605, 9.168], [4.011, 0.706, 8.061], [0.259, 1.996, 1.247], [7.213, 6.601, 7.133], [8.42, 0.329, 10.82], [6.145, 10.373, 0.489], [0.084, 0.167, 10.374], [7.6, 5.897, 0.608], [2.558, 6.233, 10.227], [3.6, 0.531, 3.374], [6.318, 6.291, 3.185], [9.361, 3.892, 3.042], [0.933, 8.796, 7.653], [3.095, 8.664, 3.573], [1.435, 4.567, 1.613], [6.551, 2.421, 7.234], [8.484, 0.214, 6.527], [2.604, 6.656, 2.094], [0.787, 0.275, 7.053]], "Sc": [[2.472, 10.293, 7.724], [2.976, 2.295, 3.816], [9.348, 6.895, 10.887], [3.245, 7.601, 5.755], [9.822, 1.794, 10.64], [1.627, 0.819, 0.385], [3.915, 1.964, 9.65], [6.417, 4.564, 7.392], [10.287, 9.755, 7.108], [4.338, 9.708, 10.607]], "Si": [[7.184, 2.467, 1.355], [1.073, 1.411, 5.931], [7.346, 10.485, 5.61], [6.836, 0.398, 10.471]], "Zr": [[10.573, 7.352, 4.874], [10.936, 10.409, 3.37], [3.382, 5.121, 8.558]]}}, "run_times": ["melt and quench on the learned potential PET-MAD-S 1.6 (with VASP's single points, to correct its pressure), 6 runs (98 to 103 atoms): 5,560 to 14,173 s each on 4 vCPUs (AMD EPYC).", "r²SCAN+rVV10 relaxation in VASP, 6 runs (98 to 103 atoms): 324 to 879 s each on 16 vCPUs (AMD EPYC, Intel Xeon).", "r²SCAN response to a field in VASP, 4 runs (98 to 103 atoms): 1,963 to 2,971 s each on 16 vCPUs (AMD EPYC).", "r²SCAN+rVV10 force constants in VASP, 4 runs (98 to 103 atoms): 555 to 970 s each on 16 vCPUs (AMD EPYC, Intel Xeon).", "r²SCAN+rVV10 elastic constants in VASP, with no result: 1,786 s on 16 vCPUs (AMD EPYC).", "HSE06 levels in VASP, 4 runs (98 to 103 atoms): 252 to 383 s each on 16 vCPUs (AMD EPYC).", "r²SCAN optical spectrum in VASP, 4 runs (98 to 103 atoms): 527 to 1,018 s each on 16 vCPUs (AMD EPYC, Intel Xeon).", "r²SCAN+rVV10 elastic constants in VASP, 5 runs (98 to 103 atoms): 860 to 3,329 s each on 16 vCPUs (AMD EPYC, Intel Xeon)."]}